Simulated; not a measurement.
{"formula": "Sc5Ru6Sn", "space_group": "Cmmm", "property": "electric field gradients and quadrupole couplings", "method": {"name": "r²SCAN", "program": "dft", "known_error": "In our tests on 74 crystals, 83 quadrupole couplings of various elements lay typically 10% from the measured ones, and within 25% four times in five, though small ones can be far off."}, "notes": ["The gradients are for atoms at rest. Vzz is the tensor's principal value of largest size. A coupling is the size of eQVzz/h, for the isotope's tabulated quadrupole moment Q (Stone, IAEA, INDC(NDS)-0833, 2021). A site's number counts its element's sites in the structure's order.", "Spin–orbit coupling is left out, which can move the gradients at and beside Sn. In our tests it moved some heavy elements' by next to nothing, and Bi's in Bi₂Se₃ by over half."], "caution": "Some of these results are doubtful; see the notes after them.", "structure": {"cell": {"a": 4.517, "b": 13.522, "c": 6.394}, "sites": [["Sc", "2a", 0, 0, 0], ["Sc", "4i", 0, 0.3345, 0], ["Sc", "4j", 0, 0.3346, 0.5], ["Ru", "4l", 0, 0.5, 0.249], ["Ru", "8n", 0, 0.1663, 0.2495], ["Sn", "2d", 0, 0, 0.5]], "relaxed_in": "r²SCAN", "starting_structure": "a calculated one from the Alexandria database"}, "values": {"sites": {"Sc1": {"Vzz_1e21_V_per_m2": -1.09, "asymmetry": 0.37, "Vzz_axis": "along a", "isotope": "45Sc", "quadrupole_coupling_size_MHz": 5.8, "highest_NQR_line_MHz": 1.22}, "Sc2": {"Vzz_1e21_V_per_m2": -0.51, "asymmetry": 0.7, "Vzz_axis": "along b", "isotope": "45Sc", "quadrupole_coupling_size_MHz": 2.72, "highest_NQR_line_MHz": 0.552}, "Sc3": {"Vzz_1e21_V_per_m2": -0.36, "asymmetry": 0.45, "Vzz_axis": "along c", "isotope": "45Sc", "quadrupole_coupling_size_MHz": 1.92, "highest_NQR_line_MHz": 0.403}, "Ru1": {"Vzz_1e21_V_per_m2": 4.36, "asymmetry": 0.42, "isotope": "101Ru", "quadrupole_coupling_size_MHz": 48.5, "highest_NQR_line_MHz": 14.1}, "Ru2": {"Vzz_1e21_V_per_m2": -3.2, "asymmetry": 0.19, "isotope": "101Ru", "quadrupole_coupling_size_MHz": 35.6, "highest_NQR_line_MHz": 10.6}, "Sn": {"Vzz_1e21_V_per_m2": -0.62, "asymmetry": 0.7}}}, "ground_state": {"method": "r²SCAN", "program": "dft", "energy_above_hull_meV_per_atom": 8, "magnetic_order": "none"}, "notes_on_the_results": {"notes": ["At Sc3, a coarser mesh of k-points changes the gradient by 9%.", "At Ru1, Ru2 and Sn, a coarser mesh of k-points may change the gradient by up to a quarter, or by 0.04 × 10²¹ V/m² where it is small."]}, "run_times": {"this_property": ["r²SCAN single point with electric field gradients, 2 runs (12 atoms): 10 s (480 k-points) and 19 s (960 k-points) on 16 vCPUs (AMD EPYC)."]}}